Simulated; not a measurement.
{"formula": "AcSiS3", "space_group": "P2_1/c", "property": "spin–orbit splittings at the band edges", "method": {"name": "r²SCAN with spin–orbit coupling", "program": "dft", "known_error": "In our tests on 11 semiconductors with no atom heavier than tellurium, r²SCAN's split-off energies were typically 5% under the measured ones (in Carrier and Wei, arXiv:cond-mat/0403409), while its gaps are usually too narrow, and its spin splittings have had only one test against measurement (Sakano et al., arXiv:1205.3005)."}, "notes": ["The bands, and so the gap, were made self-consistent with spin–orbit coupling, with no atom moved.", "The crystal has an inversion, which with time reversal keeps every level twofold, so no band's spins are split.", "Coordinates of k are in the reciprocal axes of the conventional cell.", "The remaining notes are on the crystal's structure and ground state.", "The gap in r²SCAN+rVV10 is typically 20 to 30% too narrow, by our tests."], "structure": {"cell": {"a": 6.661, "b": 7.821, "c": 11.32, "beta": 123.9}, "sites": [["Ac", "4e", 0.2041, 0.122, 0.249], ["Si", "4e", 0.1408, 0.6017, 0.0674], ["S", "4e", 0.0709, 0.1904, 0.9356], ["S", "4e", 0.2958, 0.6829, 0.9558], ["S", "4e", 0.3852, 0.0041, 0.7704]], "relaxed_in": "r²SCAN+rVV10", "starting_structure": "a calculated one from the Alexandria database"}, "values": {"r²SCAN_gap_without_the_coupling_eV": 3.12, "r²SCAN_gap_with_the_coupling_eV": 3.11, "valence_top_at": "Γ", "conduction_bottom_at": "near k = (0.35, 0.19, −0.64)", "valence_spin_splitting_meV": 0, "valence_spin_splitting_coefficient_α_eV_Å": 0, "conduction_spin_splitting_meV": 0, "conduction_spin_splitting_coefficient_α_eV_Å": 0}, "ground_state": {"method": "r²SCAN+rVV10", "program": "dft", "energy_above_hull_meV_per_atom": 0, "magnetic_order": "none"}, "notes_on_the_results": {"notes": ["Without the coupling, neither edge is a threefold level that lies clear of the other bands, so no split-off energy is given."]}, "run_times": {"this_property": ["r²SCAN single point (20 atoms, 24 k-points): 30 s on 4 vCPUs (Intel Xeon).", "r²SCAN single point (20 atoms, 80 k-points): 12 s on 16 vCPUs (AMD EPYC).", "r²SCAN single point with band energies, 3 runs (20 atoms, 24 k-points): from 11 s (bands at 46 k-points) to 22 s (bands at 30 k-points) on 16 vCPUs, summing to 47 s.", "r²SCAN+SOC single point with band energies (20 atoms, 24 k-points, with a search for the band edges over many further k-points): 29 min on 16 vCPUs (Intel Xeon).", "Together these used 7.9 vCPU-hours."]}}